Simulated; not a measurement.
{"formula": "NiP4O11", "space_group": "P2_1/c", "property": "effective masses", "method": {"name": "r²SCAN+U without spin–orbit coupling or phonons, as the bare bands' conductivity masses, averaged over each edge's carriers at 300 K", "program": "The DFT code and BoltzTraP2 26.3.1"}, "notes": ["A carrier's mass is the harmonic mean over directions.", "The distance to the next band is the least at one k-point, among the states within 0.1 eV of the edge.", "A density-of-states mass is that of one band with both spins which would hold as many carriers.", "The moments are held in their order, which a real crystal may have lost at 300 K. Another order, even of nearly the same energy, can halve or double a heavy mass.", "Values are capped at 50 mₑ. A heavier mass is only rough, and the interpolation's noise can make it far too light.", "These masses can depend strongly on the U, and with the same U two codes differed by a quarter in one of our tests. Real carriers in such a crystal may hop as small polarons, which are left out.", "Coordinates of k are in the reciprocal axes of the conventional cell.", "The remaining notes are on the crystal's structure and ground state.", "In our tests on oxides of divalent Mn or Ni, the gap in r²SCAN with a U was mostly too narrow, by up to 1.8 eV.", "r²SCAN+U can choose the wrong magnetic order, or give one to a crystal that really has none."], "caution": "Some of these results are doubtful; see the notes after them.", "values": {"electron_mass_mₑ": "over 50", "electron_masses_by_direction_mₑ": {"along b": "over 50", "along c": "over 50", "normal to the bc plane": "over 50"}, "electron_density_of_states_mass_mₑ": 15, "effective_density_of_conduction_states_at_300_K_per_cm3": 1.4e+21, "conduction_bottom_at": "zone-boundary point k = (0.5, 0, 0)", "distance_to_the_next_conduction_band_of_its_spin_eV": 0.0, "distance_to_the_conduction_bottom_of_the_other_spin_eV": 0.54, "hole_mass_mₑ": 37, "hole_masses_by_direction_mₑ": {"at 15° from the normal to the bc plane": 17, "along b": "over 50", "at 15° from c": "over 50"}, "hole_density_of_states_mass_mₑ": 14, "effective_density_of_valence_states_at_300_K_per_cm3": 1.3e+21, "valence_top_at": "Γ", "distance_to_the_next_valence_band_of_its_spin_eV": 0.0, "distance_to_the_valence_top_of_the_other_spin_eV": 0.27}, "structure": {"cell": {"a": 9.407, "b": 8.044, "c": 13.187, "beta": 123.54}, "sites": [["Ni", "4e", 0.2473, 0.0147, 0.2806], ["P", "4e", 0.1367, 0.1131, 0.8251], ["P", "4e", 0.3153, 0.6123, 0.2552], ["P", "4e", 0.3307, 0.6256, 0.0428], ["P", "4e", 0.3307, 0.5003, 0.5729], ["O", "4e", 0.0113, 0.5799, 0.6675], ["O", "4e", 0.1504, 0.242, 0.264], ["O", "4e", 0.1702, 0.5533, 0.2693], ["O", "4e", 0.2274, 0.5412, 0.9244], ["O", "4e", 0.2465, 0.071, 0.1281], ["O", "4e", 0.2515, 0.568, 0.1209], ["O", "4e", 0.2751, 0.6793, 0.5205], ["O", "4e", 0.3075, 0.1045, 0.9643], ["O", "4e", 0.3655, 0.7135, 0.7897], ["O", "4e", 0.4675, 0.0134, 0.8374], ["O", "4e", 0.4822, 0.118, 0.3797]], "relaxed_in": "r²SCAN+U (U = 2.4 eV on Ni)", "starting_structure": "a measured one from the Crystallography Open Database"}, "ground_state": {"method": "r²SCAN+U", "program": "dft", "energy_above_hull_meV_per_atom": 0, "magnetic_order": "ferromagnetic", "kind_of_order_is_decided_in_this_method": false}, "notes_on_the_results": {"notes": ["The conduction band comes within 0.02 eV of its bottom at Γ too.", "Electrons, whose edge lies at the zone-boundary point k = (0.5, 0, 0): 63 mₑ along b, 65 along c and 630 normal to the bc plane, with a harmonic mean of 91. Their band comes within 0.02 eV of that edge at Γ, where the gap counts as direct. Their density-of-states mass, that of one band with both spins which would hold as many carriers as all their valleys do, is 14.7 mₑ. At the edge's own wavevector, the next band of its spin lies 0.03 eV higher. Among the states within 0.1 eV of the edge, that vertical distance falls to zero. The other spin's edge lies about 0.54 eV higher.", "Holes, whose edge lies at Γ: 17.1 mₑ at 15° from the normal to the bc plane, 65 along b and 170 at 15° from c, with a harmonic mean of 37.5. Their density-of-states mass, that of one band with both spins which would hold as many carriers as all their valleys do, is 14.0 mₑ. At the edge's own wavevector, the next band of its spin lies 0.05 eV lower. Among the states within 0.1 eV of the edge, that vertical distance falls to zero. The other spin's edge lies about 0.27 eV lower.", "A check of the slopes at some points suggests that the interpolation makes the electrons about 14% too heavy.", "The remaining notes are on the crystal's structure and ground state.", "The magnetic order is undecided, since the lowest states are too close to rank with confidence."], "on_the_method": {"known_error": "We have no test on magnets or on bands as narrow as its electrons' and holes', whose masses depend strongly on the functional and the U, and whose real carriers often hop as small polarons."}}, "run_times": {"this_property": ["r²SCAN+U single point with band energies, 7 runs (64 atoms, 48 k-points, spin-polarised): from 65 s (bands at 17 k-points) to 6.0 min (bands at 173 k-points) on 16 vCPUs (AMD EPYC), summing to 26 min.", "BoltzTraP2, band interpolation and Boltzmann transport (64 atoms, 29 bands, 184 irreducible k-points): 7 s on 4 vCPUs (AMD EPYC).", "Together these used 7.0 vCPU-hours."]}}